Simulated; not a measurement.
{"formula": "CsAgF3", "space_group": "I4/mcm", "property": "infrared spectrum", "method": {"name": "PBEsol+U (U = 5 eV on Ag), from the harmonic vibrations at Γ and the Born charges", "program": "dft", "known_error": "In our tests of r²SCAN on 200 measured infrared and Raman lines of 41 crystals, half of the frequencies were within 1.6% and nine in ten within 7%, soft ones worst, but no intensity was compared with a measurement; none of those tests was on a magnet or was in PBEsol+U."}, "notes": ["The lines are at their harmonic, transverse frequencies. Stability away from Γ wasn't calculated. Intensities are areas, averaged over directions and for a mole of the formula as it's written. A relative one has the largest as 100, and is null where symmetry forbids the line. Brackets give the direction of the field that is absorbed. Only the main shares of the kinetic energy are given.", "The remaining notes are on the crystal's structure and ground state.", "r²SCAN can choose the wrong magnetic order, or give one to a crystal that really has none."], "caution": "Some of these results are doubtful; see the notes after them.", "structure": {"cell": {"a": 6.451, "c": 8.585}, "sites": [["Cs", "4a", 0, 0, 0.25], ["Ag", "4d", 0, 0.5, 0], ["F", "4b", 0, 0.5, 0.25], ["F", "8h", 0.2279, 0.7279, 0]], "relaxed_in": "r²SCAN", "starting_structure": "a measured one from the Crystallography Open Database"}, "values": {"infrared_active_lines": 8, "strongest_line_cm-1": 426, "its_intensity_km_per_mol": 358, "total_intensity_km_per_mol": 1037, "highest_polar_longitudinal_frequency_cm-1": 459, "lines": [{"frequency_cm-1": 59, "symmetry": "Eg", "relative_intensity": null, "raman_active": true, "kinetic_energy": "Cs 82%, F 18%"}, {"frequency_cm-1": 67, "symmetry": "A2g", "relative_intensity": null, "raman_active": false, "kinetic_energy": "Cs 99%"}, {"frequency_cm-1": 71, "symmetry": "A2u (∥ c)", "relative_intensity": 5, "raman_active": false, "kinetic_energy": "Cs 55%, Ag 34%"}, {"frequency_cm-1": 72, "symmetry": "Eu (⊥ c)", "relative_intensity": 11, "raman_active": false, "kinetic_energy": "Cs 55%, Ag 32%"}, {"frequency_cm-1": 72, "symmetry": "Eg", "relative_intensity": null, "raman_active": true, "kinetic_energy": "F 82%, Cs 18%"}, {"frequency_cm-1": 82, "symmetry": "B1g", "relative_intensity": null, "raman_active": true, "kinetic_energy": "F 100%"}, {"frequency_cm-1": 116, "symmetry": "Eu (⊥ c)", "relative_intensity": 3, "raman_active": false, "kinetic_energy": "Ag 69%, F 30%"}, {"frequency_cm-1": 138, "symmetry": "A2g", "relative_intensity": null, "raman_active": false, "kinetic_energy": "F 99%"}, {"frequency_cm-1": 138, "symmetry": "B1u", "relative_intensity": null, "raman_active": false, "kinetic_energy": "F 85%"}, {"frequency_cm-1": 148, "symmetry": "Eu (⊥ c)", "relative_intensity": 19, "raman_active": false, "kinetic_energy": "F 79%, Ag 21%"}, {"frequency_cm-1": 167, "symmetry": "Eg", "relative_intensity": null, "raman_active": true, "kinetic_energy": "F 100%"}, {"frequency_cm-1": 168, "symmetry": "Eu (⊥ c)", "relative_intensity": 28, "raman_active": false, "kinetic_energy": "F 82%, Ag 18%"}, {"frequency_cm-1": 175, "symmetry": "A2u (∥ c)", "relative_intensity": 24, "raman_active": false, "kinetic_energy": "F 83%, Ag 17%"}, {"frequency_cm-1": 212, "symmetry": "B1u", "relative_intensity": null, "raman_active": false, "kinetic_energy": "Ag 85%"}, {"frequency_cm-1": 273, "symmetry": "B2g", "relative_intensity": null, "raman_active": true, "kinetic_energy": "F 100%", "motion": "stretches Ag–F"}, {"frequency_cm-1": 338, "symmetry": "A1g", "relative_intensity": null, "raman_active": true, "kinetic_energy": "F 100%", "motion": "stretches Ag–F"}, {"frequency_cm-1": 385, "symmetry": "B2g", "relative_intensity": null, "raman_active": true, "kinetic_energy": "F 100%", "motion": "stretches Ag–F"}, {"frequency_cm-1": 424, "symmetry": "A2u (∥ c)", "relative_intensity": 99, "raman_active": false, "kinetic_energy": "F 87%", "motion": "stretches Ag–F"}, {"frequency_cm-1": 426, "symmetry": "Eu (⊥ c)", "relative_intensity": 100, "raman_active": false, "kinetic_energy": "F 76%, Ag 24%", "motion": "stretches Ag–F"}]}, "ground_state": {"method": "r²SCAN", "program": "dft", "energy_above_hull_meV_per_atom": 0, "magnetic_order": "antiferromagnetic"}, "notes_on_the_results": {"notes": ["In r²SCAN the gap is under 0.3 eV, so the crystal was relaxed again in PBEsol+U, with a U of 5 eV on Ag. These results are for that crystal, and the structure that is given is the one from which it began. The new cell is 0.2% larger, and its gap on the k-mesh is 0.70 eV.", "By symmetry, the optical modes are A1g + B1g + 2B2g + 3Eg, seen in Raman spectra alone; 3A2u + 5Eu, seen in infrared spectra alone; and 2A2g + 2B1u, seen in neither.", "Only a few kinds of bond are examined in naming a mode's motion, so it may also stretch others. The measured lines, matched by symmetry and order, are from Koteras et al. (arXiv:2111.08539; at 300 K).", "The second strongest line, at 424 cm⁻¹, is 99% as strong as the strongest, so a small error could make them change places.", "The Born charges, as means over directions and each element's atoms, are 1.38 for Cs, 2.28 for Ag and −1.22 for F. A line's dipole needn't follow from the mean Born charges, since their principal values run from 1.69 to 2.75 for Ag and from −2.43 to −0.69 for F.", "The remaining notes are on the crystal's structure and ground state.", "Without a U, the gap in r²SCAN of a compound with moments on an open d shell can be several times too narrow."]}, "run_times": {"this_property": ["PBEsol+U single point, 6 runs (20 atoms, spin-polarised): from 11 s (36 k-points) to 34 s (128 k-points) on 4 vCPUs (AMD EPYC), summing to 1.9 min.", "PBEsol+U search for the lowest filling of the orbitals, 2 runs (20 atoms, 8 k-points, spin-polarised, light settings): 10 to 15 s each on 4 vCPUs (AMD EPYC).", "PBEsol+U relaxation (20 atoms, 64 k-points, spin-polarised, 5 steps): 15 s on 16 vCPUs (AMD EPYC).", "PBEsol+U single point with band energies, 2 runs (20 atoms, 96 k-points, spin-polarised): 11 s (bands at 17 k-points) and 19 s (bands at 63 k-points) on 16 vCPUs (AMD EPYC).", "PBEsol+U single point with band energies (20 atoms, 96 k-points, bands at 7 k-points, spin-polarised): 31 s on 4 vCPUs (AMD EPYC).", "PBEsol+U DFPT Γ-point phonons, permittivity and Born charges with their ground state (20 atoms, 96 k-points, 180-point k-mesh for the density and further k-points of its own for the field's response, spin-polarised): 3.8 min on 16 vCPUs (AMD EPYC).", "Together these used 84 vCPU-minutes."]}}